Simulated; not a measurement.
{"property": "capture of carriers at a defect's level", "host": "silicon", "formula": "Si", "space_group": "Fd-3m", "defect": "Ge on a site of Si next to an interstitial C", "symbol": "Ge_Si–C_i", "level": "(+1/0)", "series": ["Capture at the levels of Ge_Si–C_i in silicon", "Capture at the (+1/0) level of Ge_Si in silicon, alone and with a neighbouring defect", "Capture at the (+1/0) level of C_i in silicon, alone and with a neighbouring defect"], "method": "Every value is calculated by DFT, and not measured, in our plane-wave PAW DFT code. Each is under its method's name: the screened hybrid HSE06; DD-r²SCAN, which is r²SCAN with a share of 1/ε∞ = 0.089 of unscreened exact exchange; the middle-range hybrid HISS; or plain r²SCAN, whose gap is too narrow. The cell has 216 sites, on r²SCAN's lattice, with a shifted 2×2×2 k-mesh and smooth cutoffs centred on 390 eV (HSE06, DD-r²SCAN, HISS and r²SCAN). Each charge's start came from a search of many sites, shapes and spins in r²SCAN and HSE06, on an earlier build. HSE06 relaxed those starts. To find two states that a downhill path joins, one charge's structure is then given the other charge and relaxed. Each method relaxed both states at those spins, and followed each along the line through the minima, with closed shells kept unpolarised. Lower electronic states were searched for at both minima's structures, and not at the other points. The points take a looser SCF tolerance than the default, which moved a test's energy by under 0.2 meV. Where the carrier leaves its orbital on the defect, the difference of the two curves is extended as a straight line. Levels have Kumagai and Oba's correction (Phys. Rev. B 89, 195205), and count from that method's own band edges. Cross-sections follow Alkauskas, Yan and Van de Walle (Phys. Rev. B 90, 075202), on each method's anharmonic curves. All take HSE06's electron–phonon coupling with the bands within 26 meV of the edge, uncorrected for the cell's charge, and a point charge's Sommerfeld factor at HSE06's harmonic mean mass. That analysis is by our own code. There is no spin–orbit coupling, dispersion term, vibrational entropy or narrowing of the gap by vibrations.", "lab_check": {"result": "This kind missed most of the marks that were set before it was compared with measurements. Only its levels passed. The figures are HSE06's, mostly for Si, Ge and GaN, and no gate oxide or silicon nitride was checked.", "levels": "Passed in HSE06 and DD-r²SCAN, and missed in the other two. 55 of 57 were found, and missed by 0.13 eV on average (10% of the gap), and by up to 0.67. DD-r²SCAN's missed by 0.13, HISS's by 0.18 and r²SCAN's by 0.28. Differences within a host missed by 0.14 eV, which is 90% of their mean size, though those over 0.2 eV had the right sign in 93% of pairs. The only three in oxides (Ga₂O₃ and ZnO) were all about 0.4 eV too shallow (34 to 71% of their depth). HSE06's gaps of GaN and AlN are 8% too narrow, and the other hybrids' 5 to 16% too wide. Oxides' gaps may be further off.", "relaxation_energies": "Missed. 20 were too large by 0.17 eV on average (53% of the measured mean), as an offset and not a factor, and the other hybrids' were larger still. In GaN about 0.07 eV of that comes from how the measured ones are defined. Changes within a host were good to 28%, and those over 0.1 eV had the right sign in 96% of pairs. Ten phonon energies were 37% too low, largely as they leave out the ions beyond the cell.", "light": "Missed. All 16 energies were too low, by 0.45 eV on average (17%; DD-r²SCAN's missed by 12% and HISS's by 11%) and by up to 1.3 in ZnO, though changes over 0.2 eV within a host all had the right sign. Ten widths in GaN were within 11% on average, but their order was unreliable.", "cross_sections": "Missed badly. 30 of 44 got a value. The 16 that release under three times their relaxation energy were off by a median factor of 10, and by up to 10⁵. The other 14 were off by a median factor of about 6,000, and by up to 10¹⁰ or more, nearly all too low, as were all 7 at attractive centres.", "barriers": "Missed. The cross-sections' own had a value for only 11, which missed by 0.02 eV on average, or as much as their size. Of the 16 classical barriers on the curves, 8 were under 0.1 eV, and the rest were 0.12 to 2.3 eV. So a high barrier or a small cross-section here doesn't show that the real capture is slow."}, "known_error": "A random sample, of 69 levels of 25 defects, was repeated in HSE06 in a cell about twice as large, at one k-point. In gaps over 2 eV the levels moved by 0.3% of the gap on average, the relaxation energies by 1.5% of their mean and the barriers by 5% of theirs. In narrower gaps those were 1.3%, 7% and 27%, the last mostly in a few cases. Cross-sections typically moved under twofold, but at worst by over 10⁵ (in Ge). By the later, fuller set of those repeats, about one in nine distances between the minima, and one in seven Huang–Rhys factors, moved by 10% or more. Searching 26 crossings in all coordinates changed their barriers by about 20% of their mean, and lowered 5 by over 0.1 eV. In a small cell, VASP's HSE06 repeated 172 sums of the two relaxation energies to 0.3% of their mean in the wider gaps, and to 0.5% in the narrower. In one more it ended in another electronic state, and was 55% higher. A barrier that rests on an extended curve is rough. Searching 61 defects again, with three times the random moves, found a lower state at 7 of their 183 stable charges (4%).", "definitions": "Q is the mass-weighted distance along the straight line from the higher charge's minimum (x = 0) to the lower's (x = 1). A charge's relaxation energy is its energy at the other's structure above its own minimum. Its phonon energy is from the cell's curvature along Q about that minimum, and its Huang–Rhys factor counts the phonons in its relaxation. A barrier on the curves is the least classical energy at which the two states meet, with the carrier at its band's edge. Tunnelling or a crossing off the line can make a real activation energy far lower, and a repulsive centre's field adds to it. Marcus's is (released − λ)²/4λ, for the mean relaxation energy λ, where the two are within twofold. A capture is inverted if it releases more than the final charge's relaxation energy. Light's energies are vertical ones, between the level and that band's edge. They're given where they lie in the gap and both charges keep the carrier on the defect, and don't show that it glows. A width is at half height, for a Gaussian. It takes one vibration along the line for all those in the cell, and so is narrower than they would give wherever soft and stiff ones both take part. A cross-section is for direct capture by many phonons alone, into one final structure, and is the coefficient over √(3kT/m), with the density-of-states mass. It leaves out capture through excited or hydrogen-like states, other vibrations, Auger capture and light, so a real one can be far larger. The carrier is taken to be in its band, though many oxides trap holes by themselves. A host's atom between the sites, with an empty site beside it, has sometimes just swung aside by about 1 Å, with its bonds whole. A small v is a vacancy.", "band_gap_eV": {"HSE06": 1.14, "DD-r²SCAN": 1.15, "HISS": 1.42, "r²SCAN": 0.77}, "level_above_valence_band_eV": {"HSE06": 0.32, "DD-r²SCAN": 0.33, "HISS": 0.51, "r²SCAN": 0.13}, "distance_between_the_minima_u½Å": {"HSE06": 0.91, "DD-r²SCAN": 0.88, "HISS": 0.94, "r²SCAN": 0.82}, "longest_move_of_an_atom_Å": {"HSE06": 0.08, "DD-r²SCAN": 0.07, "HISS": 0.08, "r²SCAN": 0.07}, "states": [{"charge": 1, "net_spin_μB": 1, "structure_in_HSE06": "One C lies between the sites, with 3 Si at 1.76 to 1.85 Å. One Ge lies on a 4-fold site of Si, with 4 Si at 2.41 to 2.50 Å. Those two atoms are 3.81 Å apart.", "relaxation_energy_eV": {"HSE06": 0.1, "DD-r²SCAN": 0.1, "HISS": 0.13, "r²SCAN": 0.08}, "phonon_energy_meV": {"HSE06": 32, "DD-r²SCAN": 33, "HISS": 35, "r²SCAN": 31}, "Huang_Rhys_factor": {"HSE06": 3.2, "DD-r²SCAN": 3.1, "HISS": 3.8, "r²SCAN": 2.6}}, {"charge": 0, "net_spin_μB": 0, "structure_in_HSE06": "One C lies between the sites, with 3 Si at 1.73 to 1.81 Å. One Ge lies on a 4-fold site of Si, with 4 Si at 2.41 to 2.50 Å. Those two atoms are 3.79 Å apart.", "relaxation_energy_eV": {"HSE06": 0.11, "DD-r²SCAN": 0.11, "HISS": 0.14, "r²SCAN": 0.09}, "phonon_energy_meV": {"HSE06": 34, "DD-r²SCAN": 34, "HISS": 38, "r²SCAN": 33}, "Huang_Rhys_factor": {"HSE06": 3.2, "DD-r²SCAN": 3.1, "HISS": 3.8, "r²SCAN": 2.6}}], "electron_capture": {"reaction": "Ge_Si–C_i(+1) + e⁻ → Ge_Si–C_i(0)", "centre": "attractive", "energy_released_eV": {"HSE06": 0.82, "DD-r²SCAN": 0.82, "HISS": 0.91, "r²SCAN": 0.65}, "barrier_on_the_curves_eV": {"HSE06": 1.25, "DD-r²SCAN": 1.34, "HISS": 1.08, "r²SCAN": 1.01}, "Marcus's_barrier_eV": {"HSE06": 1.2, "DD-r²SCAN": 1.26, "HISS": 1.08, "r²SCAN": 0.96}, "emitted_light_eV": {"HSE06": 0.71, "DD-r²SCAN": 0.72, "HISS": 0.77, "r²SCAN": 0.56}, "its_width_at_0_K_eV": {"HSE06": 0.14, "DD-r²SCAN": 0.14, "HISS": 0.17, "r²SCAN": 0.12}, "absorbed_light_that_frees_the_carrier_eV": {"HSE06": 0.92, "DD-r²SCAN": 0.92, "HISS": 1.05, "r²SCAN": 0.73}, "doubts_on_the_cross_section": "In HSE06 the capture releases over three times its relaxation energy, where one vibration gives far too little, and other routes usually take over. An attractive centre often captures much faster through its hydrogen-like states.", "direct_multiphonon_cross_section_at_300_K_cm²": {"HSE06": 1.3e-23, "DD-r²SCAN": 6.7e-24, "HISS": 8.2e-23, "r²SCAN": 1.7e-21}, "its_range_among_the_hybrids_in_decades": 1.1, "in_HSE06": {"coupling_eV_per_u½Å": 0.021, "coupling_taken_at": "Ge_Si–C_i(0)", "Sommerfeld_factor_at_300_K": 7.4, "coefficient_at_300_K_cm³_per_s": 2.6e-16, "cross_section_cm²": {"150 K": "under 1e-24", "450 K": 4.2e-22}, "its_activation_energy_near_300_K_eV": 0.2}}, "hole_capture": {"reaction": "Ge_Si–C_i(0) + h⁺ → Ge_Si–C_i(+1)", "centre": "neutral", "energy_released_eV": {"HSE06": 0.32, "DD-r²SCAN": 0.33, "HISS": 0.51, "r²SCAN": 0.13}, "barrier_rests_on_an_extended_curve_in": "DD-r²SCAN and r²SCAN", "barrier_on_the_curves_eV": {"HSE06": 0.14, "DD-r²SCAN": 0.16, "HISS": 0.33, "r²SCAN": 0.01}, "Marcus's_barrier_eV": {"HSE06": 0.11, "DD-r²SCAN": 0.12, "HISS": 0.25, "r²SCAN": 0.01}, "emitted_light_eV": {"HSE06": 0.22, "DD-r²SCAN": 0.23, "HISS": 0.38}, "its_width_at_0_K_eV": {"HSE06": 0.13, "DD-r²SCAN": 0.13, "HISS": 0.16}, "absorbed_light_that_frees_the_carrier_eV": {"HSE06": 0.43, "DD-r²SCAN": 0.43, "HISS": 0.65, "r²SCAN": 0.21}, "doubts_on_the_cross_section": "In HSE06 the capture releases over three times its relaxation energy, where one vibration gives far too little, and other routes usually take over.", "direct_multiphonon_cross_section_at_300_K_cm²": {"HSE06": 6.9e-16, "DD-r²SCAN": 5e-16, "HISS": 2.3e-17, "r²SCAN": 7.3e-15}, "its_range_among_the_hybrids_in_decades": 1.5, "in_HSE06": {"coupling_eV_per_u½Å": 0.024, "coupling_taken_at": "Ge_Si–C_i(+1)", "Sommerfeld_factor_at_300_K": 1.0, "coefficient_at_300_K_cm³_per_s": 1.1e-08, "cross_section_cm²": {"150 K": 4.2e-16, "450 K": 1.1e-15}, "its_activation_energy_near_300_K_eV": 0.03}}, "agreement_between_methods": {"the_level_lies": {"in the gap's lower half": "HSE06, DD-r²SCAN, HISS and r²SCAN"}, "the_lower_barrier_on_the_curves_is": {"the hole's": "HSE06, DD-r²SCAN, HISS and r²SCAN"}, "the_electron's_capture_is": {"inverted": "HSE06, DD-r²SCAN, HISS and r²SCAN"}, "the_hole's_capture_is": {"inverted": "HSE06, DD-r²SCAN, HISS and r²SCAN"}, "range_of_λ_among_the_hybrids_as_percent_of_its_mean": 31}, "atoms_in_HSE06": {"orbital_that_takes_the_carrier": "By Löwdin's projections at x = 0.5 and one k-point, which can make like atoms differ, it has 49% on C1 (mostly p), and 6% on the half of the atoms that is furthest from the defect.", "bonds_and_near_distances_that_change_most_Å_from_+1_to_0": ["Si2–C1 1.851 → 1.804", "Si3–C1 1.851 → 1.808", "Si1–C1 1.764 → 1.728", "Si9–Si2 2.336 → 2.322", "Si8–Si2 2.336 → 2.322", "Si3–Si7 2.338 → 2.325"], "columns": "atom | place at x = 0, in Å from the defect's middle | move to x = 1, in Å | moments at x = 0 and 1, in μB", "nearest_atoms": ["Ge1 | 1.30 -1.30 0.51 | -0.02 0.02 -0.02 | 0.00 0.00", "C1 | -1.30 1.30 -0.51 | 0.00 0.00 -0.04 | 0.44 0.00", "Si1 | -1.25 1.25 1.25 | -0.01 0.01 -0.07 | 0.05 0.00", "Si2 | -0.05 0.05 -1.09 | -0.03 0.03 -0.01 | 0.05 0.00", "Si3 | -2.55 2.55 -1.07 | 0.03 -0.03 -0.01 | 0.05 0.00", "Si4 | 2.80 -0.04 1.91 | -0.01 0.00 0.00 | 0.00 0.00", "Si5 | 0.04 -2.80 1.91 | 0.00 0.01 0.00 | 0.00 0.00", "Si6 | 2.75 -2.75 -0.84 | -0.01 0.01 0.00 | 0.00 0.00", "Si7 | -4.05 1.24 -2.29 | -0.01 0.03 0.01 | 0.03 0.00", "Si8 | 1.50 1.32 -2.29 | 0.01 -0.03 0.00 | 0.03 0.00", "Si9 | -1.32 -1.50 -2.29 | 0.03 -0.01 0.00 | 0.03 0.00", "Si10 | -2.76 -0.23 2.13 | 0.03 0.03 0.01 | 0.04 0.00"]}, "curves_in_HSE06": {"columns": "x | Q in u½Å | the cell's energy in eV above its own minimum, of Ge_Si–C_i(+1) | of Ge_Si–C_i(0). Brackets mark a point that the curve leaves out, as one charge's electrons are changing their state there or before it, and a dash one that wasn't obtained.", "points": ["-5.46 | -4.96 | 2.578 | (3.586)", "-3.91 | -3.55 | 1.383 | 2.233", "-2.50 | -2.27 | 0.586 | 1.198", "-1.17 | -1.06 | 0.134 | 0.488", "0.00 | 0.00 | 0.000 | 0.108", "0.25 | 0.23 | 0.006 | 0.062", "0.50 | 0.45 | 0.025 | 0.028", "0.75 | 0.68 | 0.057 | 0.007", "1.00 | 0.91 | 0.103 | 0.000", "2.12 | 1.93 | 0.478 | 0.149", "3.24 | 2.94 | (1.124) | 0.618", "4.31 | 3.91 | – | 1.419", "5.39 | 4.89 | – | 2.622"]}, "host_crystal": {"primitive_cell_Å": ["0.0000 2.7221 -2.7221", "-2.7221 -2.7221 0.0000", "0.0000 2.7221 2.7221"], "supercell_matrix": [[-3, -6, -3], [-3, 0, 3], [-3, 0, -3]], "nearest_image_Å": 16.3, "means_over_directions_in_HSE06": {"optical_permittivity": 11.22, "static_permittivity": 11.2}, "masses_of_one_band_and_valley_in_HSE06": {"electron": {"density_of_states": 0.32, "harmonic_mean": 0.26}, "hole": {"density_of_states": 0.57, "harmonic_mean": 0.22}}}, "run_times": ["HSE06 relaxation and search for lower electronic states in our DFT code, 3 runs (217 atoms): 35 to 41 s each on one H100.", "HSE06 in our DFT code: both charges' relaxations, the points of both curves, and the searches for lower electronic states (217 atoms): 373 s on one H100.", "HSE06 relaxation of the perfect supercell, and band edges in the primitive cell, in our DFT code (216 atoms): 16 s on one H200.", "HSE06 electron–phonon couplings with the band edges in our DFT code (217 atoms): 338 s on one H100.", "DD-r²SCAN in our DFT code: both charges' relaxations, the points of both curves, and the searches for lower electronic states (217 atoms): 510 s on one H100.", "DD-r²SCAN relaxation of the perfect supercell, and band edges in the primitive cell, in our DFT code (216 atoms): 20 s on one H200.", "HISS in our DFT code: both charges' relaxations, the points of both curves, and the searches for lower electronic states (217 atoms): 418 s on one H100.", "HISS relaxation of the perfect supercell, and band edges in the primitive cell, in our DFT code (216 atoms): 29 s on one H200.", "r²SCAN in our DFT code: both charges' relaxations, the points of both curves, and the searches for lower electronic states (217 atoms): 2,860 s on 32 vCPUs (AMD EPYC 9755).", "r²SCAN relaxation of the perfect supercell, and band edges in the primitive cell, in our DFT code (216 atoms): 44 s on 32 vCPUs (AMD EPYC)."]}